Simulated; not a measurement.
{"property": "capture of carriers at a defect's level", "host": "wurtzite AlN", "formula": "AlN", "space_group": "P6_3mc", "defect": "Be on a site of Al next to Be on a site of Al", "symbol": "Be_Al–Be_Al", "level": "(+1/0)", "method": "Every value is calculated by DFT, and not measured, in our plane-wave PAW DFT code. Each is under its method's name: the screened hybrid HSE06; DD-r²SCAN, which is r²SCAN with a share of 1/ε∞ = 0.236 of unscreened exact exchange; the middle-range hybrid HISS; or plain r²SCAN, whose gap is too narrow. The cell has 160 sites, on r²SCAN's lattice, with one mean-value k-point and smooth cutoffs centred on 480 eV (HSE06 and HISS) and 510 eV (DD-r²SCAN and r²SCAN). Each charge's start came from a search of many sites, shapes and spins in r²SCAN and HSE06, on an earlier build. HSE06 relaxed those starts. To find two states that a downhill path joins, one charge's structure is then given the other charge and relaxed. Each method relaxed both states at those spins, and followed each along the line through the minima, with closed shells kept unpolarised. Lower electronic states were searched for at both minima's structures, and not at the other points. The points take a looser SCF tolerance than the default, which moved a test's energy by under 0.2 meV. Where the carrier leaves its orbital on the defect, the difference of the two curves is extended as a straight line. Levels have Kumagai and Oba's correction (Phys. Rev. B 89, 195205), and count from that method's own band edges. The ions beyond the cell are added, as a second vibration that a point charge displaces, to the relaxation energies, Huang–Rhys factors, light, barriers and cross-sections. Cross-sections follow Alkauskas, Yan and Van de Walle (Phys. Rev. B 90, 075202), on each method's anharmonic curves. All take HSE06's electron–phonon coupling with the bands within 26 meV of the edge, uncorrected for the cell's charge, and a point charge's Sommerfeld factor at HSE06's harmonic mean mass. That analysis is by our own code. There is no spin–orbit coupling, dispersion term, vibrational entropy or narrowing of the gap by vibrations.", "lab_check": {"result": "This kind missed most of the marks that were set before it was compared with measurements. Only its levels passed. The figures are HSE06's, mostly for Si, Ge and GaN, and no gate oxide or silicon nitride was checked.", "levels": "Passed in HSE06 and DD-r²SCAN, and missed in the other two. 55 of 57 were found, and missed by 0.13 eV on average (10% of the gap), and by up to 0.67. DD-r²SCAN's missed by 0.13, HISS's by 0.18 and r²SCAN's by 0.28. Differences within a host missed by 0.14 eV, which is 90% of their mean size, though those over 0.2 eV had the right sign in 93% of pairs. The only three in oxides (Ga₂O₃ and ZnO) were all about 0.4 eV too shallow (34 to 71% of their depth). HSE06's gaps of GaN and AlN are 8% too narrow, and the other hybrids' 5 to 16% too wide. Oxides' gaps may be further off.", "relaxation_energies": "Missed. 20 were too large by 0.17 eV on average (53% of the measured mean), as an offset and not a factor, and the other hybrids' were larger still. In GaN about 0.07 eV of that comes from how the measured ones are defined. Changes within a host were good to 28%, and those over 0.1 eV had the right sign in 96% of pairs. Ten phonon energies were 37% too low, largely as they leave out the ions beyond the cell.", "light": "Missed. All 16 energies were too low, by 0.45 eV on average (17%; DD-r²SCAN's missed by 12% and HISS's by 11%) and by up to 1.3 in ZnO, though changes over 0.2 eV within a host all had the right sign. Ten widths in GaN were within 11% on average, but their order was unreliable.", "cross_sections": "Missed badly. 30 of 44 got a value. The 16 that release under three times their relaxation energy were off by a median factor of 10, and by up to 10⁵. The other 14 were off by a median factor of about 6,000, and by up to 10¹⁰ or more, nearly all too low, as were all 7 at attractive centres.", "barriers": "Missed. The cross-sections' own had a value for only 11, which missed by 0.02 eV on average, or as much as their size. Of the 16 classical barriers on the curves, 8 were under 0.1 eV, and the rest were 0.12 to 2.3 eV. So a high barrier or a small cross-section here doesn't show that the real capture is slow."}, "known_error": "A random sample, of 69 levels of 25 defects, was repeated in HSE06 in a cell about twice as large, at one k-point. In gaps over 2 eV the levels moved by 0.3% of the gap on average, the relaxation energies by 1.5% of their mean and the barriers by 5% of theirs. In narrower gaps those were 1.3%, 7% and 27%, the last mostly in a few cases. Cross-sections typically moved under twofold, but at worst by over 10⁵ (in Ge). By the later, fuller set of those repeats, about one in nine distances between the minima, and one in seven Huang–Rhys factors, moved by 10% or more. Searching 26 crossings in all coordinates changed their barriers by about 20% of their mean, and lowered 5 by over 0.1 eV. In a small cell, VASP's HSE06 repeated 172 sums of the two relaxation energies to 0.3% of their mean in the wider gaps, and to 0.5% in the narrower. In one more it ended in another electronic state, and was 55% higher. A barrier that rests on an extended curve is rough. Searching 61 defects again, with three times the random moves, found a lower state at 7 of their 183 stable charges (4%).", "definitions": "Q is the mass-weighted distance along the straight line from the higher charge's minimum (x = 0) to the lower's (x = 1). A charge's relaxation energy is its energy at the other's structure above its own minimum. Its phonon energy is from the cell's curvature along Q about that minimum, and its Huang–Rhys factor counts the phonons in its relaxation. A barrier on the curves is the least classical energy at which the two states meet, with the carrier at its band's edge. Tunnelling or a crossing off the line can make a real activation energy far lower, and a repulsive centre's field adds to it. Marcus's is (released − λ)²/4λ, for the mean relaxation energy λ, where the two are within twofold. A capture is inverted if it releases more than the final charge's relaxation energy. Light's energies are vertical ones, between the level and that band's edge. They're given where they lie in the gap and both charges keep the carrier on the defect, and don't show that it glows. A width is at half height, for a Gaussian. It takes one vibration along the line for all those in the cell, and so is narrower than they would give wherever soft and stiff ones both take part. A cross-section is for direct capture by many phonons alone, into one final structure, and is the coefficient over √(3kT/m), with the density-of-states mass. It leaves out capture through excited or hydrogen-like states, other vibrations, Auger capture and light, so a real one can be far larger. The carrier is taken to be in its band, though many oxides trap holes by themselves. A host's atom between the sites, with an empty site beside it, has sometimes just swung aside by about 1 Å, with its bonds whole. A small v is a vacancy.", "notes_with_values_in_HSE06_unless_they_name_another_method": ["Some of these results are doubtful; see the notes after them."], "band_gap_eV": {"HSE06": 5.59, "DD-r²SCAN": 6.65, "HISS": 6.62, "r²SCAN": 4.91}, "level_above_valence_band_eV": {"HSE06": 2.85, "DD-r²SCAN": 3.31, "HISS": 3.37, "r²SCAN": 2.24}, "distance_between_the_minima_u½Å": {"HSE06": 2.18, "DD-r²SCAN": 2.16, "HISS": 2.18, "r²SCAN": 2.14}, "longest_move_of_an_atom_Å": {"HSE06": 0.3, "DD-r²SCAN": 0.29, "HISS": 0.3, "r²SCAN": 0.29}, "part_of_each_relaxation_energy_from_ions_beyond_the_cell_eV": 0.2, "states": [{"charge": 1, "net_spin_μB": 1, "structure_in_HSE06": "One N lies between the sites, with 1 N at 1.44 Å, 1 Be at 1.62 Å and 1 Al at 2.00 Å. One Be lies 0.49 Å from a 4-fold site of Al, with 3 N at 1.69 to 1.70 Å. One Be lies 0.48 Å from a 4-fold site of Al, with 3 N at 1.62 to 1.66 Å. A 4-fold site of N is empty, 1.52 Å from the N, 2.37 Å from the Be and 2.19 Å from the Be.", "relaxation_energy_eV": {"HSE06": 1.17, "DD-r²SCAN": 1.24, "HISS": 1.29, "r²SCAN": 1.13}, "phonon_energy_meV": {"HSE06": 41, "DD-r²SCAN": 42, "HISS": 43, "r²SCAN": 41}, "Huang_Rhys_factor": {"HSE06": 26.0, "DD-r²SCAN": 26.0, "HISS": 27.0, "r²SCAN": 25.0}}, {"charge": 0, "net_spin_μB": 2, "structure_in_HSE06": "One N lies between the sites, with 1 N at 1.42 Å, 1 Be at 1.60 Å and 1 Al at 2.01 Å. One Be lies 0.42 Å from a 4-fold site of Al, with 3 N at 1.71 Å. One Be lies 0.49 Å from a 4-fold site of Al, with 3 N at 1.60 to 1.65 Å. A 4-fold site of N is empty, 1.71 Å from the N, 2.31 Å from the Be and 2.19 Å from the Be.", "relaxation_energy_eV": {"HSE06": 1.24, "DD-r²SCAN": 1.29, "HISS": 1.33, "r²SCAN": 1.2}, "phonon_energy_meV": {"HSE06": 45, "DD-r²SCAN": 46, "HISS": 47, "r²SCAN": 45}, "Huang_Rhys_factor": {"HSE06": 25.0, "DD-r²SCAN": 25.0, "HISS": 26.0, "r²SCAN": 24.0}}], "electron_capture": {"reaction": "Be_Al–Be_Al(+1) + e⁻ → Be_Al–Be_Al(0)", "centre": "attractive", "energy_released_eV": {"HSE06": 2.74, "DD-r²SCAN": 3.34, "HISS": 3.25, "r²SCAN": 2.67}, "barrier_rests_on_an_extended_curve_in": "DD-r²SCAN and HISS", "Marcus's_barrier_eV": {"HSE06": 0.49, "DD-r²SCAN": 0.85, "HISS": 0.72, "r²SCAN": 0.49}, "emitted_light_eV": {"HSE06": 1.5, "DD-r²SCAN": 2.05, "HISS": 1.92, "r²SCAN": 1.47}, "its_width_at_0_K_eV": {"HSE06": 0.59, "DD-r²SCAN": 0.61, "HISS": 0.62, "r²SCAN": 0.59}, "absorbed_light_that_frees_the_carrier_eV": {"HSE06": 3.91, "DD-r²SCAN": 4.57, "HISS": 4.54, "r²SCAN": 3.8}, "doubts_on_the_cross_section": "An attractive centre often captures much faster through its hydrogen-like states.", "direct_multiphonon_cross_section_at_300_K_cm²": {"HSE06": 1.2e-17, "DD-r²SCAN": 9e-21, "HISS": 7.8e-20, "r²SCAN": 1.3e-17}, "its_range_among_the_hybrids_in_decades": 3.1, "in_HSE06": {"coupling_eV_per_u½Å": 0.08, "coupling_taken_at": "Be_Al–Be_Al(0)", "Sommerfeld_factor_at_300_K": 11.0, "coefficient_at_300_K_cm³_per_s": 2.5e-10, "cross_section_cm²": {"150 K": 5.2e-18, "450 K": 3.8e-17}, "its_activation_energy_near_300_K_eV": 0.06}}, "hole_capture": {"reaction": "Be_Al–Be_Al(0) + h⁺ → Be_Al–Be_Al(+1)", "centre": "neutral", "energy_released_eV": {"HSE06": 2.85, "DD-r²SCAN": 3.31, "HISS": 3.37, "r²SCAN": 2.24}, "Marcus's_barrier_eV": {"HSE06": 0.56, "DD-r²SCAN": 0.83, "HISS": 0.81, "r²SCAN": 0.25}, "emitted_light_eV": {"HSE06": 1.68, "DD-r²SCAN": 2.07, "HISS": 2.08, "r²SCAN": 1.11}, "its_width_at_0_K_eV": {"HSE06": 0.58, "DD-r²SCAN": 0.6, "HISS": 0.62, "r²SCAN": 0.56}, "absorbed_light_that_frees_the_carrier_eV": {"HSE06": 4.09, "DD-r²SCAN": 4.6, "HISS": 4.69, "r²SCAN": 3.43}, "doubts_on_the_cross_section": "With the coupling at Be_Al–Be_Al(0) instead, HSE06 gives 4e-21 cm².", "direct_multiphonon_cross_section_at_300_K_cm²": {"HSE06": 3.1e-22, "DD-r²SCAN": 1.7e-24, "HISS": 3.3e-24, "r²SCAN": 2.9e-19}, "its_range_among_the_hybrids_in_decades": 2.3, "in_HSE06": {"coupling_eV_per_u½Å": 0.0045, "coupling_taken_at": "Be_Al–Be_Al(+1)", "Sommerfeld_factor_at_300_K": 1.0, "coefficient_at_300_K_cm³_per_s": 2.9e-15, "cross_section_cm²": {"150 K": 1.1e-22, "450 K": 1.3e-21}, "its_activation_energy_near_300_K_eV": 0.07}}, "agreement_between_methods": {"the_level_lies": {"in the gap's upper half": "HSE06 and HISS", "in the gap's lower half": "DD-r²SCAN and r²SCAN"}, "the_lower_barrier_on_the_curves_is": {"the electron's": "HSE06, DD-r²SCAN and HISS", "the hole's": "r²SCAN"}, "the_electron's_capture_is": {"inverted": "HSE06, DD-r²SCAN, HISS and r²SCAN"}, "the_hole's_capture_is": {"inverted": "HSE06, DD-r²SCAN, HISS and r²SCAN"}, "range_of_λ_among_the_hybrids_as_percent_of_its_mean": 8}, "atoms_in_HSE06": {"orbital_that_takes_the_carrier": "By Löwdin's projections at x = 0.5 and one k-point, which can make like atoms differ, it has 40% on Al2 (mostly p), 15% on Al1 (mostly p) and 6% on N10 (mostly p), and 3% on the half of the atoms that is furthest from the defect.", "bonds_and_near_distances_that_change_most_Å_from_+1_to_0": ["Al1–Al2 3.59 → 3.17", "Al3–N2 2.075 → 1.982", "N11–Al2 1.802 → 1.872", "Al2–N12 1.807 → 1.873", "Al2–N10 1.817 → 1.872", "Al1–N8 1.846 → 1.894", "Al1–N9 1.906 → 1.953"], "columns": "atom | place at x = 0, in Å from the defect's middle | move to x = 1, in Å | moments at x = 0 and 1, in μB | Bader charges likewise", "nearest_atoms": ["Be1 | -0.11 -1.75 1.41 | -0.01 0.07 0.00 | 0.00 0.05 | 1.71 1.71", "Be2 | -0.46 0.29 -1.50 | -0.01 0.00 0.01 | 0.02 0.05 | 1.71 1.71", "N1 | 0.68 0.96 -0.57 | 0.07 0.04 -0.17 | 0.61 0.65 | -1.06 -1.09", "N2 | 1.50 1.44 -1.64 | 0.09 0.04 -0.13 | 0.15 0.18 | -1.55 -1.57", "N3 | -0.17 -1.28 -1.87 | -0.01 -0.01 0.00 | 0.02 0.02 | -2.48 -2.48", "N4 | -1.68 1.34 -1.86 | -0.01 0.00 0.00 | 0.02 0.03 | -2.48 -2.48", "N5 | 1.37 -2.16 0.70 | -0.01 0.01 0.00 | 0.00 0.01 | -2.48 -2.49", "N6 | -0.11 -1.32 3.05 | 0.00 -0.01 0.02 | 0.00 0.02 | -2.49 -2.51", "N7 | -1.59 -2.18 0.70 | -0.01 -0.01 0.00 | 0.00 0.01 | -2.49 -2.50", "Al1 | 1.62 1.49 1.11 | -0.16 -0.06 -0.02 | 0.02 0.17 | 2.47 2.35", "Al2 | -1.96 1.57 1.34 | 0.26 -0.14 -0.04 | 0.00 0.31 | 2.43 1.92", "N8 | 3.10 0.49 0.67 | -0.05 0.01 0.00 | 0.01 0.01 | -2.48 -2.47", "N9 | 1.42 1.38 3.01 | 0.01 0.01 0.04 | 0.00 0.04 | -2.47 -2.49", "N10 | -1.66 1.39 3.12 | -0.02 0.01 0.04 | 0.00 0.05 | -2.48 -2.50", "Al3 | 1.41 1.37 -3.71 | 0.03 0.01 -0.03 | 0.01 0.01 | 2.47 2.48", "N11 | -3.22 0.49 0.64 | 0.02 0.01 0.02 | 0.00 0.03 | -2.48 -2.49", "N12 | -1.64 3.21 0.64 | -0.01 -0.02 0.01 | 0.01 0.04 | -2.48 -2.49"]}, "curves_in_HSE06": {"columns": "x | Q in u½Å | the cell's energy in eV above its own minimum, of Be_Al–Be_Al(+1) | of Be_Al–Be_Al(0). Brackets mark a point that the curve leaves out, as one charge's electrons are changing their state there or before it, and a dash one that wasn't obtained.", "points": ["-1.71 | -3.72 | 2.598 | –", "-1.25 | -2.71 | 1.394 | (3.862)", "-0.81 | -1.75 | 0.593 | 2.994", "-0.38 | -0.83 | 0.136 | 1.886", "0.00 | 0.00 | 0.000 | 1.038", "0.25 | 0.54 | 0.060 | 0.600", "0.50 | 1.09 | 0.241 | 0.274", "0.75 | 1.63 | 0.546 | 0.070", "1.00 | 2.18 | 0.975 | 0.000", "1.36 | 2.95 | 1.791 | 0.147", "1.72 | 3.73 | 2.828 | 0.606", "2.08 | 4.53 | 3.957 | 1.399", "2.47 | 5.39 | 5.249 | 2.569"]}, "host_crystal": {"primitive_cell_Å": ["3.1071 0.0000 0.0000", "-1.5536 2.6908 0.0000", "0.0000 0.0000 4.9789"], "supercell_matrix": [[-4, 0, 0], [1, -2, 2], [2, 5, 0]], "nearest_image_Å": 12.4, "means_over_directions_in_r²SCAN": {"optical_permittivity": 4.24, "static_permittivity": 8.23, "mean_longitudinal_optical_phonon_meV": 113}, "masses_of_one_band_and_valley_in_HSE06": {"electron": {"density_of_states": 0.3, "harmonic_mean": 0.3}, "hole": {"density_of_states": 1.6, "harmonic_mean": 0.64}}}, "notes_on_the_results": {"notes_with_values_in_HSE06_unless_they_name_another_method": ["This Be_Al–Be_Al(0) lies 1.95 eV above the lowest that was found at that charge, and so is metastable. The level between the two charges' lowest states is at 0.90 eV from the valence band's edge.", "Be_Al–Be_Al(0) is never the lowest charge (a negative U), by at least 0.02 eV: +1 and -1 are equal at 0.89 eV from the valence band's edge."]}, "run_times": ["HSE06 relaxation and search for lower electronic states in our DFT code, 4 runs (160 atoms): 17 to 26 s each on one H100.", "HSE06 in our DFT code: both charges' relaxations, the points of both curves, and the searches for lower electronic states (160 atoms): 143 s on one H100.", "HSE06 relaxation of the perfect supercell, and band edges in the primitive cell, in our DFT code (160 atoms): 16 s on one H200.", "HSE06 electron–phonon couplings with the band edges in our DFT code (160 atoms): 96 s on one H100.", "DD-r²SCAN in our DFT code: both charges' relaxations, the points of both curves, and the searches for lower electronic states (160 atoms): 193 s on one H100.", "DD-r²SCAN relaxation of the perfect supercell, and band edges in the primitive cell, in our DFT code (160 atoms): 17 s on one H200.", "HISS in our DFT code: both charges' relaxations, the points of both curves, and the searches for lower electronic states (160 atoms): 183 s on one H100.", "HISS relaxation of the perfect supercell, and band edges in the primitive cell, in our DFT code (160 atoms): 34 s on one H200.", "r²SCAN in our DFT code: both charges' relaxations, the points of both curves, and the searches for lower electronic states (160 atoms): 732 s on 32 vCPUs (Intel Xeon 6975P-C).", "r²SCAN relaxation of the perfect supercell, and band edges in the primitive cell, in our DFT code (160 atoms): 12 s on one H200."]}